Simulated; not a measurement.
{"material": "amorphous Al₀.₇Ta₀.₃O₁.₈ on monolayer MoTe₂", "family": "amorphous insulators on monolayer channels", "design": {"channel": "MoTe2", "host": "Al", "guest": "Ta", "share": 0.3, "nitrogen": 0}, "what": "one periodic stack of amorphous Al₀.₇Ta₀.₃O₁.₈ and monolayer MoTe₂, with two interfaces", "formula": "Al38Mo12Ta16H8O101Te24", "method": "A stack is periodic, with one perfect trigonal prismatic sheet of 12 formula units between the two faces of a film of the insulator. The film was melted and quenched alone by the learned potential PET-MAD, with every mass set to 25 u, and four hydrogens on each face, which extra anions balance (two H₂O in an oxide). Restraints kept it within 21 Å, the anions apart, and each hydrogen on an anion near its face. That potential, with D3's dispersion, laid the sheet on the film and set the stack's height. Then r²SCAN+rVV10 relaxed its atoms for up to about eight steps at Γ, and r²SCAN at one other k-point lined up the sheet and the film's middle by the potentials at their atoms. The insulator's edges are medians over 6 cells of the glass alone, which PET-MAD quenched and r²SCAN relaxed. They are from PBE0 with 1/ε∞ of exact exchange, in one snapshot of PET-MAD's zero-point and 300 K vibrations. The sheet is cut from the 2H crystal, as r²SCAN+rVV10 relaxes that. Its edges are the free sheet's in HSE06, each moved as spin–orbit coupling moves r²SCAN's. The code is our DFT code, but for the crystal, the spin–orbit shifts and the glass's ε∞, which are VASP's.", "check_against_measurements": {"summary": "This method failed its check, against 20 barriers for holes by photoemission on MoS₂ and WS₂ of one or more layers. A change of insulator was 1.31 eV off (root mean square), where 0.5 was allowed and predicting no change gives 1.28. The values were 1.0 eV off, and the worst, one each of TiO₂ and ZnO, 2.5 eV. Three changes of channel on silica were 0.95 eV off, against 0.57. Six conduction edges by internal photoemission were from 0.4 eV too low to 1.4 eV too high. These figures are from before hydrogen was tethered to the anions in the melt. The channel's gap, which the barrier for electrons subtracts, is unchecked, as are the density, the permittivity and the bonds.", "properties": {}}, "caveats": ["The barriers rest on the dipoles of the film's faces, which the potential and the assumed amount of hydrogen set, and the standard errors leave that out. The potential feels no long-range field, and nothing keeps a film unpolarised. So a stack's barriers are for the film's middle, between faces whose own can differ by 2 eV. An insulator that is grown on a sheet may meet it quite differently, and its screening of the sheet's gap isn't included.", "A stack has a gap if r²SCAN gives it over 0.3 eV at its one k-point. The others are averaged in, and the mean is unsound if they are the majority.", "By our own rule, a cell is partly crystallised if its cations' strongest Bragg peak is over half a perfect crystal's. Glassy ones have 0.15 to 0.4 of it, and some lie between.", "The hybrid's gaps of these glasses can miss those of real films by about 2 eV either way. Silica's is 9.9 eV against a measured 8.9 (Afanas'ev and Stesmans, 2000).", "The quick quench leaves defects in some films, such as molecules of water, or silicon with under four anions."], "this_stack": {"electron_barrier_ev": 1.636, "hole_barrier_ev": 3.635, "r2scan_gap_at_one_k_point_ev": 1.522}, "mean_of_all_stacks": {"electron_barrier_ev": 1.264, "hole_barrier_ev": 4.007, "percent_with_a_gap": 100.0}, "partly_crystallised": false, "strongest_bragg_peak_of_the_cations": 0.176, "closest_pair_across_without_hydrogen": {"atoms": "Te–O", "angstrom": 3.01}, "hydrogens_on_no_anion": 0, "oxygens_with_two_or_more_hydrogens": 1, "quench_ps": 14.1, "structure_from_learned_potential": {"lattice_angstrom": [[12.271, 0.0, 0.0], [-6.135, 10.627, 0.0], [0.0, 0.0, 25.542]], "sites_fractional": [["Mo", 0.183, 0.7074, 0.0719], ["Te", 0.8481, 0.3716, 0.0024], ["Te", 0.8516, 0.373, 0.1442], ["Mo", 0.3486, 0.0395, 0.0741], ["Te", 0.0144, 0.7049, 0.0024], ["Te", 0.0179, 0.7084, 0.1423], ["Mo", 0.1822, 0.2056, 0.0731], ["Te", 0.8473, 0.8715, 0.0033], ["Te", 0.8514, 0.8743, 0.1445], ["Mo", 0.3499, 0.5398, 0.0735], ["Te", 0.0153, 0.2042, 0.0022], ["Te", 0.0152, 0.2058, 0.1428], ["Mo", 0.5159, 0.8745, 0.0754], ["Te", 0.1837, 0.5387, 0.0022], ["Te", 0.1813, 0.5408, 0.1412], ["Mo", 0.5161, 0.3721, 0.0752], ["Te", 0.1828, 0.0395, 0.0025], ["Te", 0.1813, 0.0392, 0.1441], ["Mo", 0.6833, 0.7074, 0.0755], ["Te", 0.351, 0.3731, 0.0036], ["Te", 0.3483, 0.3721, 0.1438], ["Mo", 0.849, 0.0391, 0.0734], ["Te", 0.5179, 0.7103, 0.0058], ["Te", 0.5149, 0.7057, 0.1451], ["Mo", 0.6835, 0.2067, 0.0743], ["Te", 0.3517, 0.8748, 0.0033], ["Te", 0.346, 0.8717, 0.1446], ["Mo", 0.8508, 0.5386, 0.0739], ["Te", 0.5162, 0.2065, 0.0043], ["Te", 0.5159, 0.2048, 0.1449], ["Mo", 0.016, 0.8738, 0.0728], ["Te", 0.6827, 0.5401, 0.0061], ["Te", 0.6851, 0.5396, 0.145], ["Mo", 0.0152, 0.3717, 0.0721], ["Te", 0.6817, 0.0392, 0.0039], ["Te", 0.684, 0.0404, 0.1447], ["O", 0.4877, 0.5831, 0.9034], ["Ta", 0.4694, 0.6555, 0.8451], ["Al", 0.0759, 0.8537, 0.5228], ["O", 0.8988, 0.6938, 0.6443], ["O", 0.3901, 0.622, 0.5127], ["O", 0.343, 0.7924, 0.5606], ["O", 0.7835, 0.9094, 0.8312], ["Al", 0.909, 0.4079, 0.3726], ["O", 0.1798, 0.6403, 0.2659], ["O", 0.9338, 0.5399, 0.5677], ["O", 0.1376, 0.8169, 0.5741], ["O", 0.5614, 0.3139, 0.5117], ["Ta", 0.2688, 0.3034, 0.5907], ["Al", 0.584, 0.1318, 0.625], ["Al", 0.2253, 0.6182, 0.7765], ["O", 0.8276, 0.7075, 0.8229], ["O", 0.632, 0.0064, 0.3876], ["O", 0.0929, 0.8344, 0.4529], ["Al", 0.2395, 0.7843, 0.6137], ["Ta", 0.6367, 0.8787, 0.7722], ["O", 0.9483, 0.7898, 0.7316], ["Al", 0.752, 0.7296, 0.3627], ["O", 0.5848, 0.042, 0.5716], ["O", 0.9856, 0.3745, 0.4236], ["O", 0.6223, 0.4896, 0.8794], ["O", 0.6576, 0.6262, 0.6806], ["O", 0.8884, 0.9459, 0.4427], ["O", 0.2164, 0.5478, 0.7146], ["O", 0.2981, 0.0095, 0.7507], ["Al", 0.0987, 0.7216, 0.2812], ["O", 0.1334, 0.307, 0.4718], ["O", 0.8237, 0.7179, 0.4243], ["Al", 0.2688, 0.6106, 0.5518], ["O", 0.6931, 0.1417, 0.4778], ["O", 0.6633, 0.6982, 0.5626], ["Al", 0.1304, 0.9893, 0.4326], ["Al", 0.0945, 0.3567, 0.5327], ["O", 0.7007, 0.514, 0.5878], ["Ta", 0.4139, 0.1812, 0.4872], ["O", 0.3031, 0.2406, 0.5115], ["O", 0.7358, 0.1269, 0.2884], ["O", 0.3784, 0.9331, 0.3792], ["O", 0.5237, 0.2021, 0.4217], ["O", 0.1853, 0.8193, 0.6768], ["Al", 0.3119, 0.3003, 0.7247], ["O", 0.5382, 0.8319, 0.8359], ["O", 0.4469, 0.4249, 0.5835], ["Al", 0.4965, 0.7774, 0.6604], ["Al", 0.1181, 0.9657, 0.3075], ["O", 0.0999, 0.2104, 0.5576], ["O", 0.9457, 0.598, 0.2587], ["O", 0.1782, 0.3775, 0.3575], ["O", 0.1262, 0.517, 0.5118], ["O", 0.2901, 0.7784, 0.7698], ["O", 0.3523, 0.5955, 0.3109], ["O", 0.8178, 0.4706, 0.8421], ["O", 0.4332, 0.0482, 0.6619], ["Al", 0.5659, 0.5622, 0.7415], ["O", 0.0415, 0.9132, 0.3725], ["O", 0.4426, 0.6169, 0.6386], ["O", 0.2738, 0.0762, 0.3217], ["O", 0.0624, 0.5281, 0.7897], ["O", 0.6456, 0.8756, 0.6337], ["Al", 0.6444, 0.3531, 0.5711], ["Ta", 0.7991, 0.8163, 0.4887], ["O", 0.228, 0.441, 0.5747], ["Al", 0.6874, 0.2482, 0.4372], ["Al", 0.4001, 0.1708, 0.6522], ["O", 0.4022, 0.4731, 0.732], ["O", 0.2562, 0.3495, 0.6628], ["O", 0.3898, 0.0374, 0.5179], ["O", 0.5283, 0.1529, 0.315], ["Al", 0.3171, 0.5094, 0.6836], ["Al", 0.8206, 0.5404, 0.3062], ["Ta", 0.9073, 0.8688, 0.7936], ["Ta", 0.7386, 0.0169, 0.3375], ["Ta", 0.1804, 0.5016, 0.297], ["O", 0.0105, 0.4294, 0.3208], ["O", 0.8241, 0.9362, 0.5426], ["O", 0.5835, 0.8499, 0.3052], ["Al", 0.6797, 0.1576, 0.7449], ["O", 0.8729, 0.5271, 0.3702], ["Ta", 0.9763, 0.706, 0.3997], ["Al", 0.8585, 0.0771, 0.8226], ["O", 0.7372, 0.2845, 0.5819], ["O", 0.0332, 0.0508, 0.306], ["O", 0.9968, 0.5686, 0.6887], ["Al", 0.4809, 0.896, 0.4102], ["Ta", 0.0607, 0.2771, 0.4039], ["O", 0.4886, 0.8795, 0.4771], ["O", 0.0955, 0.1278, 0.4182], ["Ta", 0.4015, 0.0898, 0.3641], ["Al", 0.2157, 0.0792, 0.7766], ["O", 0.8968, 0.1759, 0.8747], ["O", 0.9599, 0.0639, 0.7787], ["O", 0.8452, 0.688, 0.3259], ["Al", 0.493, 0.6927, 0.3421], ["O", 0.9728, 0.3709, 0.6488], ["O", 0.3046, 0.5792, 0.8239], ["O", 0.7717, 0.8406, 0.7379], ["O", 0.5824, 0.6503, 0.7988], ["O", 0.5322, 0.2447, 0.613], ["Al", 0.8244, 0.7665, 0.6857], ["O", 0.1148, 0.8629, 0.2618], ["Al", 0.6899, 0.2429, 0.3083], ["O", 0.3477, 0.2402, 0.789], ["O", 0.295, 0.0942, 0.4259], ["Al", 0.5075, 0.29, 0.7649], ["Ta", 0.5777, 0.5779, 0.6086], ["O", 0.9088, 0.1127, 0.6717], ["O", 0.1048, 0.0081, 0.5021], ["Ta", 0.8103, 0.9722, 0.6129], ["O", 0.5829, 0.2078, 0.7697], ["Al", 0.754, 0.1785, 0.5398], ["O", 0.1735, 0.6148, 0.6081], ["O", 0.3783, 0.814, 0.6599], ["O", 0.6396, 0.7588, 0.4646], ["O", 0.7573, 0.2715, 0.3727], ["Al", 0.8637, 0.6379, 0.5808], ["O", 0.4406, 0.2849, 0.7007], ["O", 0.7404, 0.0657, 0.7787], ["O", 0.6159, 0.4626, 0.7725], ["O", 0.79, 0.392, 0.4694], ["O", 0.903, 0.7517, 0.5297], ["Ta", 0.0026, 0.4205, 0.7316], ["Al", 0.8513, 0.2149, 0.6477], ["O", 0.8272, 0.1317, 0.5883], ["O", 0.8895, 0.8953, 0.6431], ["O", 0.4531, 0.7421, 0.4003], ["Al", 0.9547, 0.0032, 0.377], ["Ta", 0.9516, 0.4723, 0.4988], ["O", 0.5256, 0.7517, 0.7254], ["O", 0.2752, 0.1654, 0.6177], ["Al", 0.0173, 0.5213, 0.6249], ["Al", 0.4553, 0.9372, 0.5341], ["Al", 0.4855, 0.7295, 0.4697], ["O", 0.734, 0.3885, 0.2831], ["O", 0.081, 0.9594, 0.8108], ["O", 0.0622, 0.3074, 0.7395], ["O", 0.6975, 0.1555, 0.674], ["O", 0.8001, 0.8949, 0.347], ["Ta", 0.358, 0.9096, 0.7213], ["Al", 0.0231, 0.1541, 0.7229], ["Al", 0.0241, 0.7271, 0.69], ["O", 0.0015, 0.6081, 0.452], ["O", 0.9314, 0.3106, 0.5256], ["Al", 0.1361, 0.1648, 0.4954], ["O", 0.1656, 0.3866, 0.2446], ["O", 0.9101, 0.1312, 0.3687], ["O", 0.5959, 0.6418, 0.3514], ["O", 0.0963, 0.7296, 0.3499], ["O", 0.167, 0.1508, 0.7255], ["O", 0.8387, 0.306, 0.746], ["Al", 0.734, 0.5408, 0.8242], ["O", 0.5353, 0.9624, 0.742], ["H", 0.2367, 0.3888, 0.2271], ["H", 0.5337, 0.8649, 0.2801], ["H", 0.0634, 0.1309, 0.2892], ["H", 0.9472, 0.5261, 0.2444], ["H", 0.9016, 0.4979, 0.8297], ["H", 0.6565, 0.4758, 0.9112], ["H", 0.902, 0.256, 0.8703], ["H", 0.5664, 0.5277, 0.8903]]}, "structure_after_r2scan": {"lattice_angstrom": [[12.271, 0.0, 0.0], [-6.135, 10.627, 0.0], [0.0, 0.0, 25.542]], "sites_fractional": [["Mo", 0.2387, 0.7306, 0.0721], ["Te", 0.9027, 0.393, 0.0024], ["Te", 0.9064, 0.3942, 0.1444], ["Mo", 0.4032, 0.0602, 0.0743], ["Te", 0.0694, 0.7275, 0.0026], ["Te", 0.0726, 0.7282, 0.1428], ["Mo", 0.2359, 0.2268, 0.0737], ["Te", 0.9026, 0.8926, 0.0022], ["Te", 0.9041, 0.8948, 0.145], ["Mo", 0.4058, 0.5612, 0.0728], ["Te", 0.0691, 0.2252, 0.0022], ["Te", 0.0661, 0.2235, 0.1424], ["Mo", 0.5687, 0.896, 0.0747], ["Te", 0.2386, 0.5612, 0.0023], ["Te", 0.2377, 0.563, 0.1408], ["Mo", 0.5674, 0.3922, 0.0751], ["Te", 0.2366, 0.0604, 0.0035], ["Te", 0.2354, 0.0604, 0.1444], ["Mo", 0.7387, 0.7301, 0.0746], ["Te", 0.4026, 0.3923, 0.0033], ["Te", 0.4006, 0.3939, 0.1446], ["Mo", 0.9013, 0.0574, 0.0727], ["Te", 0.5732, 0.7326, 0.0046], ["Te", 0.5698, 0.7281, 0.1444], ["Mo", 0.7377, 0.229, 0.0743], ["Te", 0.4054, 0.897, 0.0025], ["Te", 0.4014, 0.8935, 0.145], ["Mo", 0.9056, 0.5594, 0.0739], ["Te", 0.5698, 0.2281, 0.0042], ["Te", 0.5696, 0.2264, 0.1451], ["Mo", 0.0685, 0.8937, 0.0736], ["Te", 0.7367, 0.5599, 0.0061], ["Te", 0.7379, 0.5608, 0.1443], ["Mo", 0.0692, 0.3926, 0.0724], ["Te", 0.7348, 0.061, 0.0033], ["Te", 0.7373, 0.061, 0.1442], ["O", 0.4733, 0.5833, 0.9053], ["Ta", 0.4524, 0.6509, 0.8467], ["Al", 0.0637, 0.8481, 0.5224], ["O", 0.8845, 0.6889, 0.6438], ["O", 0.3787, 0.6172, 0.5133], ["O", 0.3297, 0.7863, 0.5603], ["O", 0.768, 0.904, 0.8302], ["Al", 0.8997, 0.4036, 0.372], ["O", 0.1712, 0.6368, 0.2661], ["O", 0.9207, 0.5348, 0.5677], ["O", 0.1246, 0.8104, 0.5739], ["O", 0.5492, 0.3107, 0.5119], ["Ta", 0.2546, 0.2963, 0.5909], ["Al", 0.5713, 0.1268, 0.6247], ["Al", 0.211, 0.6108, 0.7763], ["O", 0.8134, 0.7028, 0.8239], ["O", 0.6239, 0.0021, 0.3879], ["O", 0.0827, 0.8296, 0.4526], ["Al", 0.2268, 0.7781, 0.6136], ["Ta", 0.6226, 0.8732, 0.7735], ["O", 0.9338, 0.7827, 0.7314], ["Al", 0.744, 0.7272, 0.3619], ["O", 0.5717, 0.0359, 0.5716], ["O", 0.9757, 0.3727, 0.424], ["O", 0.6119, 0.4917, 0.8826], ["O", 0.6434, 0.6197, 0.6813], ["O", 0.876, 0.9435, 0.442], ["O", 0.2021, 0.5418, 0.7141], ["O", 0.2842, 0.0036, 0.7499], ["Al", 0.0909, 0.7196, 0.2794], ["O", 0.1212, 0.3021, 0.4718], ["O", 0.8147, 0.7153, 0.4237], ["Al", 0.2564, 0.605, 0.5519], ["O", 0.6817, 0.1377, 0.4777], ["O", 0.6521, 0.6947, 0.5653], ["Al", 0.1195, 0.9847, 0.4325], ["Al", 0.0811, 0.3505, 0.5324], ["O", 0.6872, 0.5079, 0.5879], ["Ta", 0.4024, 0.1765, 0.4872], ["O", 0.2896, 0.234, 0.5117], ["O", 0.7274, 0.1243, 0.2889], ["O", 0.3688, 0.9289, 0.3799], ["O", 0.513, 0.198, 0.4223], ["O", 0.1712, 0.8129, 0.6765], ["Al", 0.2981, 0.2949, 0.725], ["O", 0.5226, 0.828, 0.8355], ["O", 0.4326, 0.4178, 0.5842], ["Al", 0.4841, 0.7721, 0.6614], ["Al", 0.1078, 0.9627, 0.3071], ["O", 0.0857, 0.2038, 0.5573], ["O", 0.9374, 0.5962, 0.2581], ["O", 0.1688, 0.3725, 0.3578], ["O", 0.1142, 0.5111, 0.5116], ["O", 0.2768, 0.7717, 0.7693], ["O", 0.3416, 0.5911, 0.3132], ["O", 0.7999, 0.4644, 0.8405], ["O", 0.4196, 0.0416, 0.6611], ["Al", 0.5504, 0.5604, 0.7427], ["O", 0.0306, 0.9097, 0.3726], ["O", 0.4289, 0.6113, 0.639], ["O", 0.2636, 0.0708, 0.3224], ["O", 0.0474, 0.5221, 0.7887], ["O", 0.6329, 0.8709, 0.6344], ["Al", 0.6306, 0.3474, 0.5714], ["Ta", 0.7901, 0.8136, 0.4879], ["O", 0.2143, 0.4345, 0.5748], ["Al", 0.6765, 0.2444, 0.437], ["Al", 0.3861, 0.1643, 0.6525], ["O", 0.3876, 0.4677, 0.7316], ["O", 0.2415, 0.3427, 0.6629], ["O", 0.378, 0.0329, 0.5186], ["O", 0.5195, 0.1485, 0.3159], ["Al", 0.3023, 0.503, 0.683], ["Al", 0.8137, 0.5378, 0.3055], ["Ta", 0.8928, 0.8622, 0.7935], ["Ta", 0.7268, 0.0111, 0.3365], ["Ta", 0.172, 0.4982, 0.2965], ["O", 0.0007, 0.4226, 0.3207], ["O", 0.8144, 0.9317, 0.5423], ["O", 0.5724, 0.8451, 0.3056], ["Al", 0.6646, 0.15, 0.7445], ["O", 0.866, 0.5244, 0.3699], ["Ta", 0.9674, 0.7037, 0.3982], ["Al", 0.8459, 0.0729, 0.8223], ["O", 0.7228, 0.2778, 0.5821], ["O", 0.0254, 0.0495, 0.3071], ["O", 0.9816, 0.5627, 0.6878], ["Al", 0.4723, 0.8929, 0.4106], ["Ta", 0.0494, 0.2741, 0.4036], ["O", 0.4783, 0.8751, 0.4776], ["O", 0.0845, 0.1228, 0.4187], ["Ta", 0.3918, 0.0855, 0.3643], ["Al", 0.2023, 0.0734, 0.7763], ["O", 0.8909, 0.1721, 0.874], ["O", 0.9456, 0.0575, 0.7781], ["O", 0.8394, 0.6856, 0.3266], ["Al", 0.4838, 0.6888, 0.3426], ["O", 0.9595, 0.3647, 0.6484], ["O", 0.2889, 0.5709, 0.8234], ["O", 0.7585, 0.8334, 0.738], ["O", 0.5668, 0.6452, 0.8008], ["O", 0.5186, 0.2392, 0.6134], ["Al", 0.8102, 0.7608, 0.6857], ["O", 0.1047, 0.8605, 0.2617], ["Al", 0.6807, 0.2394, 0.3081], ["O", 0.3338, 0.234, 0.7889], ["O", 0.2842, 0.0892, 0.4263], ["Al", 0.4938, 0.2854, 0.7649], ["Ta", 0.564, 0.5716, 0.6096], ["O", 0.8963, 0.107, 0.6716], ["O", 0.0909, 0.0016, 0.5019], ["Ta", 0.7973, 0.9663, 0.6129], ["O", 0.5675, 0.2012, 0.7681], ["Al", 0.7427, 0.1742, 0.5397], ["O", 0.1604, 0.6085, 0.608], ["O", 0.3646, 0.8073, 0.6599], ["O", 0.6287, 0.7528, 0.4661], ["O", 0.7472, 0.2688, 0.3731], ["Al", 0.8496, 0.6317, 0.5806], ["O", 0.4266, 0.2796, 0.7005], ["O", 0.7261, 0.0606, 0.779], ["O", 0.5986, 0.4582, 0.7737], ["O", 0.7781, 0.388, 0.4694], ["O", 0.8903, 0.7456, 0.5293], ["Ta", 0.9875, 0.4139, 0.731], ["Al", 0.8383, 0.2082, 0.648], ["O", 0.8142, 0.1259, 0.5883], ["O", 0.8774, 0.8911, 0.6436], ["O", 0.4465, 0.7395, 0.401], ["Al", 0.9449, 0.0018, 0.3766], ["Ta", 0.9403, 0.4689, 0.4981], ["O", 0.5133, 0.7443, 0.7261], ["O", 0.2605, 0.1581, 0.618], ["Al", 0.0038, 0.5151, 0.6244], ["Al", 0.4424, 0.9316, 0.5344], ["Al", 0.4749, 0.7251, 0.4704], ["O", 0.7247, 0.3857, 0.2842], ["O", 0.0672, 0.9534, 0.8097], ["O", 0.0481, 0.3014, 0.7393], ["O", 0.6841, 0.1489, 0.6736], ["O", 0.7919, 0.8916, 0.3464], ["Ta", 0.3435, 0.9027, 0.7209], ["Al", 0.0102, 0.1486, 0.7229], ["Al", 0.0094, 0.7213, 0.6895], ["O", 0.9909, 0.6048, 0.4519], ["O", 0.9184, 0.3056, 0.5253], ["Al", 0.1232, 0.1593, 0.4948], ["O", 0.1664, 0.3891, 0.2435], ["O", 0.8993, 0.1278, 0.3689], ["O", 0.588, 0.6389, 0.3512], ["O", 0.0877, 0.7276, 0.349], ["O", 0.1537, 0.145, 0.7252], ["O", 0.8238, 0.2992, 0.7452], ["Al", 0.7165, 0.5366, 0.8255], ["O", 0.5222, 0.956, 0.741], ["H", 0.2428, 0.3933, 0.2305], ["H", 0.5322, 0.8538, 0.2746], ["H", 0.0473, 0.1239, 0.2869], ["H", 0.9377, 0.5271, 0.2399], ["H", 0.8848, 0.4926, 0.8295], ["H", 0.6533, 0.4896, 0.9149], ["H", 0.8943, 0.2518, 0.8735], ["H", 0.554, 0.5277, 0.8926]]}, "definitions": "The barrier for holes is the channel's valence edge less the insulator's, and that for electrons is the insulator's conduction edge less the channel's. By our own rule, the glass's valence edge passes over one filled level for every 20 anions, which in oxides usually puts it 0.2 to 0.7 eV under the highest, and with nitrogen can put it further. Its conduction edge passes over up to as many empty levels that are spread over fewer than ten atoms.", "run_times": ["r²SCAN and HSE06 on the channel in our DFT code, 2 runs (3 to 12 atoms): 17 to 235 s each on 16 vCPUs (AMD EPYC, Intel Xeon).", "melt, quench and vibrations of the glass with PET-MAD, 6 runs (112 atoms): 2,034 to 2,178 s each on 4 vCPUs (AMD EPYC).", "r²SCAN relaxation of the glass in our DFT code, 6 runs (112 atoms): 104 to 454 s each on 16 vCPUs (AMD EPYC, Intel Xeon).", "levels of the glass in our DFT code, once with HSE06 and twice with dielectric-dependent PBE0, 6 runs (112 atoms): 170 to 621 s each on 16 vCPUs (AMD EPYC, Intel Xeon).", "melt and quench of the film with PET-MAD, 16 runs (163 atoms): 2,739 to 3,248 s each on 4 vCPUs (AMD EPYC).", "relaxation of the sheet on the film with PET-MAD and D3, 16 runs (199 atoms): 315 to 907 s each on 4 vCPUs (AMD EPYC, Intel Xeon).", "r²SCAN+rVV10 relaxation of the stack in our DFT code, 16 runs (199 atoms): 102 to 354 s each on 16 vCPUs (AMD EPYC, Intel Xeon)."]}